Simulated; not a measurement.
{"formula": "LiTlS", "space_group": "P4/nmm", "property": "point defect", "of": {"defect": "Ni on Li's site"}, "method": {"name": "HSE06 supercell at one k-point, with the atoms held where r²SCAN+rVV10 left them after a search in PBEsol, and corrected for its size", "program": "VASP 6.6.1, with our DFT code for the band gap and the permittivities, and pydefect 0.10.1 for the correction", "known_error": "Twelve levels of V to Ni in five semiconductors, none an oxide or halide, lay 0.2 eV too near the valence band on average and up to 0.75."}, "notes": ["Charges from +3 to −1 were calculated, in a supercell of 48 atoms whose images lie 11.1 Å apart. There, at one mean-value k-point, away from Γ, VASP relaxed 24 defect structures with PBEsol, and then, with r²SCAN+rVV10, the best at each charge that the defect held. A relaxation stops, often at its first step in the second functional, once it is predicted to gain under 4 meV more in the first or 8 meV in the second, and that gain is counted. One that runs out of steps may have up to 50 meV left. The size correction (after Kumagai and Oba) uses a static permittivity of 12 to 83 by axis.", "Where Ni has a partly filled d or f shell, its levels are less sure, since its structures and spins come from semilocal functionals, and a hybrid too can misplace such a shell.", "Only the nearest neighbours are listed, so longer bonds may be left out.", "The remaining notes are on the crystal's structure and ground state.", "The gap in r²SCAN+rVV10 is typically 20 to 30% too narrow, by our tests.", "With spin–orbit coupling a gap in r²SCAN+rVV10 is usually too narrow, so it needn't be nearer the real one than the gap without."], "structure": {"origin_choice": 2, "cell": {"a": 3.919, "c": 8.35}, "sites": [["Li", "2a", 0.75, 0.25, 0], ["Tl", "2c", 0.25, 0.25, 0.3427], ["S", "2c", 0.25, 0.25, 0.8288]], "relaxed_in": "r²SCAN+rVV10", "starting_structure": "a calculated one, made by putting other elements into a structure from the Materials Project or the Crystallography Open Database and relaxing it with the learned potential PET-OMat"}, "values": {"host_band_gap_eV": 1.51, "stable_charges": [1, 0], "transition_levels": [{"charges": "+1/0", "above_valence_band_eV": 1.22, "below_conduction_band_eV": 0.29}]}, "ground_state": {"method": "r²SCAN+rVV10", "program": "our DFT code", "energy_above_hull_meV_per_atom": 34, "magnetic_order": "none"}, "notes_on_the_results": {"notes": ["VASP then ran HSE06 on four of the defect's structures and on the perfect cell, with the atoms held. Those are the states that were stable in r²SCAN or might become so, with any other spin that lay lowest in PBEsol but that neither of the two could hold, and the hybrid hasn't tested any other charge. The valence-band top is the perfect cell's highest level, moved by r²SCAN's step from its k-point to the true top, and the gap of 1.5 eV is HSE06's by our DFT code. These values leave out spin–orbit coupling, which narrows the ground state's gap by 0.15 eV.", "As the Fermi level rises through the gap, the defect's charge goes from +1 to 0. (+1/0) lies 1.22 eV above the valence-band top and 0.29 eV below the conduction-band bottom. No negative state was found to be stable in the gap.", "Counting from the valence-band top, the study from r²SCAN+rVV10's energies, in the same gap, has (+2/+1) at 0.32 eV; (+1/0) at 1.13 eV; (0/−1) at 1.49 eV.", "At a charge of +1, with two unpaired electrons and 85% of the atoms' spin on one Ni, it has 4 S at 2.30 to 2.32 Å and 4 Li at 2.77 to 2.84 Å, where Li had 4 S at 2.43 Å and 4 Li at 2.77 Å. At a charge of 0, with one unpaired electron and 91% of the atoms' spin on one Ni, it has 3 S at 2.24 to 2.31 Å and 2 Li at 2.62 Å, where Li had 4 S at 2.43 Å and 4 Li at 2.77 Å (of which 2 Li are now 3.05 Å away and 1 S is now 3.35 Å away), and lies 0.7 Å off the site."]}, "run_times": {"this_property": ["Our DFT code, r²SCAN single point, 2 runs (6 atoms): 5 s (64 k-points) and 7 s (294 k-points) on 4 vCPUs (Intel Xeon).", "Our DFT code, r²SCAN single point with band energies, 4 runs (6 atoms): from 5 s (64 k-points, bands at 20 k-points) to 8 s (64 k-points, bands at 64 k-points) on 4 vCPUs (Intel Xeon), summing to 24 s.", "Our DFT code, HSE06 single point with band energies (6 atoms, 128 k-points, bands at 4 k-points): 35 s on 16 vCPUs (Intel Xeon).", "Our DFT code, r²SCAN DFPT Γ-point phonons, permittivity and Born charges with their ground state (6 atoms, 128 k-points, further k-points of its own for the field's response): 31 s on 16 vCPUs (Intel Xeon).", "Our DFT code, r²SCAN DFPT Γ-point phonons with their ground state (6 atoms, 432 k-points): 33 s on 16 vCPUs (Intel Xeon).", "pydefect, finite-size charge corrections, 28 runs: 1 to 4 s each on 4 vCPUs (AMD EPYC), summing to 66 s.", "Its runs, timed or not, include those on the perfect crystal, and the semilocal search for the defect's structures."]}}